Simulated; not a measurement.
{"formula": "Tl3Cr2PaS6", "space_group": "C2/m", "property": "magnetic ground state among collinear orders", "method": {"name": "r²SCAN", "program": "dft", "known_error": "On metals of V to Ni other than oxides and halides in our tests, it told rightly whether a magnet has a net moment or is an antiferromagnet in 82 of 96, made strong magnets' net moments 14% too large on average, and gave moments to 13 of 22 that have no magnetic order. Its competing phases and elements may have used any of our builds. Put on one zero, their energies agreed within 0.13 meV per atom in nine of ten, but about one magnetic run in fifty ended in another state."}, "notes": ["The moments are spins alone, and a site's is that within a sphere whose radius is about 0.4 of its atom's shortest bond.", "A label such as S1 counts that element's sites, in the structure's order.", "The values with spin–orbit coupling rest on a further run, with no atom moved and the spins started along c. All the others leave it out.", "Few compounds of Pa have been made, so a missing competing phase is likelier than usual.", "Plain r²SCAN's moments in the antiferromagnetic metals that we tested were about right where the measured ones are large, but 1 to 2 μB too high where those are about 2 μB or less. Plain r²SCAN also gives moments, small or large, to many metals that have no magnetic order.", "Without a U, r²SCAN can turn an insulating sulfide or selenide with moments into a metal, as r²SCAN did GaV₄S₈ in our tests, though most such metals had no gap in HSE06 either."], "caution": "Some of these results are doubtful; see the notes after them.", "structure": {"cell": {"a": 6.214, "b": 10.821, "c": 8.806, "beta": 107.78}, "sites": [["Tl", "2a", 0, 0, 0], ["Tl", "4g", 0, 0.3244, 0], ["Cr", "4h", 0, 0.1665, 0.5], ["Pa", "2d", 0, 0.5, 0.5], ["S", "4i", 0.2118, 0, 0.6679], ["S", "8j", 0.2472, 0.1801, 0.3331]], "relaxed_in": "r²SCAN", "starting_structure": "a calculated one from the Alexandria database"}, "values": {"magnetic_order": "antiferromagnetic", "kind_of_order_is_decided_in_this_method": false, "net_moment_μB_per_formula_unit": 0.0, "site_moments_μB": {"Cr": [2.85, -2.85], "Pa": [0.24, -0.24], "S1": [0.06, -0.06], "S2": [0.06, -0.06]}, "with_spin_orbit": {"sizes_of_spin_moments_μB": {"Cr": 2.81, "Pa": 0.17}}, "without_it_on_the_same_k_points": {"sizes_of_spin_moments_μB": {"Cr": 2.84, "Pa": 0.23}}, "list_of_orders": [{"order": "the ground state's order (spins opposed in none of the Cr–Cr pairs at 3.60 Å and all at 8.59 Å)", "energy_meV_per_magnetic_atom": -2.7}, {"order": "parallel spins", "energy_meV_per_magnetic_atom": 0}, {"order": "spins opposed in 1/3 of the Cr–Cr pairs at 3.60 Å and all at 8.59 Å", "energy_meV_per_magnetic_atom": 17.1}, {"order": "spins opposed in 2/3 of the Cr–Cr pairs at 3.60 Å and half at 8.59 Å", "energy_meV_per_magnetic_atom": 27}, {"order": "spins opposed in all of the Cr–Cr pairs at 3.60 Å and all at 8.59 Å", "energy_meV_per_magnetic_atom": 35}]}, "ground_state": {"method": "r²SCAN", "program": "dft", "energy_above_hull_meV_per_atom": 26}, "notes_on_the_results": {"notes": ["By their coarse meshes of k-points, the list's energies can be several meV off.", "The magnetic order is undecided, since the lowest states are too close to rank with confidence. One of them has a net moment of 6.4 μB per formula unit, and the values are for another. Spins are parallel out to 7.22 Å, and opposed in all of the Cr–Cr pairs at 8.59 Å and in all at 8.81 Å. The spins form alternating (001) layers, 8.4 Å apart.", "This is the lowest state found from 18 collinear starts. The list's distances and energies, per Cr, are from rougher runs with fewer k-points, on one structure close to the final one. With the two compared states relaxed and with the full k-points, this state lies 2.5 meV per Cr below parallel spins. The list leaves out further states, from +31 up."]}}